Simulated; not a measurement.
{"formula": "Ca5In2Sb6", "space_group": "Pbam", "property": "electronic permittivity and Born charges", "method": {"name": "HSE06 perturbation theory, with the ions held, on the structure from r²SCAN+rVV10", "program": "dft", "known_error": "In our tests of HSE06 on 19 crystals without moments, the electronic permittivity was typically 2% from the measured one, and at worst 35% too low."}, "notes": ["The structure's stability wasn't tested in HSE06.", "The values leave out spin–orbit coupling."], "caution": "Some of these results are doubtful; see the notes after them.", "values": {"electronic_permittivity": null, "refractive_index": null, "principal_refractive_indices": null, "birefringence": null, "reflectance_below_the_gap": null, "electronic_polarisability_Å3_per_formula_unit": null, "electronic_permittivity_tensor": null, "born_charges_e": null}, "structure": {"cell": {"a": 12.085, "b": 14.233, "c": 4.564}, "sites": [["Ca", "2a", 0, 0, 0], ["Ca", "4g", 0.0904, 0.2478, 0], ["Ca", "4g", 0.1772, 0.5148, 0], ["In", "4h", 0.1634, 0.7135, 0.5], ["Sb", "4g", 0.1625, 0.8295, 0], ["Sb", "4h", 0.037, 0.4044, 0.5], ["Sb", "4h", 0.1504, 0.093, 0.5]], "relaxed_in": "r²SCAN+rVV10", "starting_structure": "a calculated one from the Materials Project"}, "ground_state": {"method": "r²SCAN+rVV10", "program": "dft", "energy_above_hull_meV_per_atom": 0, "magnetic_order": "none"}, "notes_on_the_results": {"notes": ["The numbers that follow are only as calculated, and are too unsure to count as results. The response to a field didn't converge with the k-points of our usual mesh, and no finer one was run.", "Electronic permittivity ε∞, with the ions held: 10.39 along a, 12.25 along b and 10.53 along c, with a mean of 11.06. Well below the gap and above the vibrations, the mean gives a refractive index of 3.325, and the birefringence is 0.276.", "Born charges in e, as means over directions, with their range over an element's sites: Ca +2.22 to +2.58, In +2.00, Sb −3.29 to −2.11.", "Where the gap without exact exchange is narrow or closed, as it is here, HSE06's electronic permittivity can be far off.", "The remaining notes are on the crystal's structure and ground state.", "The ground state's band edges weren't searched for again with spin–orbit coupling, so its gap with that may be too wide.", "In r²SCAN+rVV10, a gap as narrow as this crystal's is often half the real one, or less."]}, "run_times": {"this_property": ["HSE06 single point (26 atoms, 12 k-points): 82 s on 16 vCPUs (Intel Xeon).", "HSE06 DFPT permittivity and Born charges with their ground state (26 atoms, 12 k-points): 72 min on 32 vCPUs (Intel Xeon).", "Together these used 39 vCPU-hours."]}}